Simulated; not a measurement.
{"formula": "Ni5RhCu2", "space_group": "Immm", "property": "Bader charges", "method": {"name": "r²SCAN, with Bader's analysis of the density", "program": "our DFT code", "known_error": "In our tests on over 100 crystals, our DFT code's and VASP's mean charges of an element differed by 0.01 e in the median, and by about 0.3 e at most, in perchlorates, where our DFT code's match a calculation with all the electrons."}, "notes": ["A Bader charge is not an oxidation state: in a salt it's usually smaller, and in an alloy it also counts how the atoms share the space.", "Our own script averages the atoms' charges, and gives any maximum of the density on a bond between two like atoms of a non-metal or metalloid to those atoms.", "Electrons between the atoms, as in an electride, count as an atom's unless the density has a maximum there.", "The remaining notes are on the crystal's structure and ground state.", "r²SCAN can give a metal moments that are too large, or that the real one lacks, and can choose the wrong order."], "values": {"mean_charges_e": {"Ni": 0.04, "Rh": -0.37, "Cu": 0.09}, "mean_basin_volumes_Å3": {"Ni": 10.8, "Rh": 14.4, "Cu": 10.7}}, "structure": {"cell": {"a": 5.015, "b": 5.044, "c": 7.109}, "sites": [["Ni", "2a", 0, 0, 0], ["Ni", "8k", 0.25, 0.25, 0.25], ["Rh", "2b", 0, 0.5, 0.5], ["Cu", "2c", 0.5, 0.5, 0], ["Cu", "2d", 0.5, 0, 0.5]], "relaxed_in": "r²SCAN", "starting_structure": "a calculated one from the Alexandria database"}, "ground_state": {"method": "r²SCAN", "program": "our DFT code", "energy_above_hull_meV_per_atom": 49, "magnetic_order": "ferromagnetic"}, "run_times": {"this_property": ["Our DFT code, r²SCAN single point with Bader charges (8 atoms, 10×10×10 k-mesh, spin-polarised): 50 s on 16 vCPUs (AMD EPYC)."]}}